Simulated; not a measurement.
{"material": "amorphous SiO₂/largely crystalline HfO₂ with an oxide layer of 75% Be and 25% Ce", "family": "dipole layers between amorphous silica and largely crystalline hafnia", "design": {"dopant": "Be", "codopant": "Ce", "share": 25}, "added_cations_1e14_per_cm2": {"Be": 5.44, "Ce": 1.81}, "method": "Learned potentials made this structure. NEP89 quenched the two films, and PET-MAD relaxed them, and then, with every mass set to 25 u, melted the middle of the stack at 5000 K, held it at 3200 K for 4.5 ps, cooled it to 1400 K in 9 ps and then to 100 K, and relaxed it. r²SCAN at 500 eV (PAW, Γ point, dipole correction) then relaxed it for up to 12 steps, towards 0.12 eV/Å. Atoms tagged 0 stayed where the potentials put them, and those tagged 2 moved as one body. The undoped stacks' and crystalline oxides' values were calculated beforehand in the DFT code, with the same PAW files. A threshold shift is the vacuum step of a blank, which is the same stack with a layer of HfO₂, less this stack's.", "check_against_measurements": "This method missed its check: for six elements, differences between mean shifts were 0.32 V off, where 0.25 was allowed and predicting no change gives 0.44. That supports a large change's direction, and not its size. The other quantities are unchecked. No measured shift was compared for Be. No measured shift was compared for Ce.", "limits": "There is no silicon channel, gate metal or fixed charge, and the layer was put at the interface by hand. The potentials have no explicit long-range electrostatics. PET-MAD's energies favour large dipoles more than r²SCAN's do, so it probably exaggerates differences between layers. The slab's free faces can set its gap. The melt's height is fixed by an assumed volume for each oxide, which the added thickness mostly repeats.", "note": "This is one small glass. Its step scatters from glass to glass by 0.6 to 1.2 V, depending on the layer, so only the mean of many is a prediction. A state's shares are as the DFT code divides it among the atoms, and another division would give other shares.", "zero_of_the_shifts": "The blank only adds HfO₂ to HfO₂, which should shift nothing, yet its vacuum step lies 0.26 ± 0.05 V from that of the stack with no layer, for an unknown cause. So the zero of these shifts is unsure by about that much, and those from the blank were mostly more negative than the measured ones. This layer's mean shift is negative from the blank and positive from the stack with no layer, so the calculation doesn't show which way it moves a threshold.", "threshold_shift_of_all_cells_V": {"mean": -0.1, "standard_error": 0.067, "cells": 124, "mean_from_the_stack_with_no_layer": 0.153}, "r2SCAN": {"vacuum_step_hafnia_less_silica_eV": -1.843, "slab_gap_eV": 1.296, "highest_filled_state_shares": {"O": 0.95, "Si": 0.0, "Hf": 0.05, "Be": 0.0, "Ce": 0.0}, "lowest_empty_state_shares": {"O": 0.03, "Si": 0.0, "Hf": 0.0, "Be": 0.0, "Ce": 0.96}, "threshold_shift_V": 0.183, "largest_force_left_eV_per_angstrom": 0.106, "dopants": {"Be": {"effective_coordination_number": 2.93, "oxygen_bond_angstrom": 1.54, "share_of_its_oxygens_on_Si": 0.56, "share_of_its_oxygens_on_Hf": 0.44}, "Ce": {"effective_coordination_number": 5.04, "oxygen_bond_angstrom": 2.245, "share_of_its_oxygens_on_Si": 0.45, "share_of_its_oxygens_on_Hf": 0.55}}, "Si_O_Si_bridges": 42, "oxygens_on_one_Si": 12, "O_O_bonds": 0}, "structure_from_the_learned_potentials": {"cell_angstrom": [10.5, 10.5, 28.0], "elements": "O O O O O O Si O O O O Si O Si O O O O O O Si Si O O O Si O O Si Si O O Si O O O Si Si O O O Si O Si O Si O O O O O Si Si Si O O Si Si O Si O Si O Si O O O Si O O O Si O Hf Hf O O Hf O Hf Hf O O Hf O O Hf O O O O O Hf Hf Hf O O O O O O Hf O Hf O O O Hf O Hf O Hf Hf Hf O O Hf O O O O O O Hf O O O O O O O O Hf O O O Hf Hf O O Hf Hf O O O Be O O Ce Be Be Ce O O O Be O O Be O Be O", "tags": "011100101001001010101011100101000010110010110100011001110010010011011101122211221122222221111111222122221222111221111121211112221121122121222111111111111111111111", "positions_angstrom": [[5.513, 0.102, 5.57], [9.558, 0.728, 9.852], [9.166, 6.973, 12.323], [5.75, 6.972, 10.597], [1.048, 9.253, 6.334], [4.401, 6.578, 8.458], [4.348, 3.477, 9.651], [0.268, 1.223, 5.529], [7.334, 5.208, 16.917], [9.171, 1.807, 7.515], [7.974, 6.078, 5.401], [5.812, 2.064, 11.74], [6.774, 4.021, 6.379], [9.333, 6.546, 8.143], [7.348, 2.469, 11.374], [2.059, 8.61, 8.647], [8.991, 8.723, 10.266], [5.366, 3.629, 8.461], [9.141, 6.282, 9.706], [2.837, 3.448, 9.021], [4.985, 7.834, 9.45], [8.251, 4.642, 6.179], [4.391, 4.707, 10.638], [5.908, 8.886, 15.439], [5.316, 2.861, 12.99], [6.03, 10.327, 8.584], [4.247, 4.987, 6.416], [4.565, 9.27, 10.39], [10.263, 1.562, 8.668], [1.982, 8.102, 10.237], [8.074, 7.434, 7.588], [4.642, 2.486, 6.162], [9.298, 1.867, 5.895], [9.106, 3.44, 5.458], [8.47, 0.019, 12.049], [2.879, 0.58, 6.069], [4.656, 9.778, 11.932], [1.326, 4.415, 13.086], [4.71, 0.629, 8.043], [7.489, 8.835, 5.474], [1.74, 9.484, 10.988], [4.408, 0.924, 6.454], [0.712, 7.222, 10.628], [1.879, 0.297, 11.899], [7.22, 0.104, 7.531], [4.534, 6.133, 11.32], [5.75, 8.758, 8.347], [9.016, 5.047, 7.569], [2.831, 7.26, 6.513], [1.843, 1.606, 10.943], [0.785, 0.274, 13.077], [1.318, 0.357, 6.449], [1.547, 7.996, 7.24], [1.693, 3.062, 10.218], [10.172, 4.517, 12.998], [1.72, 4.093, 11.497], [7.268, 7.373, 6.154], [4.265, 6.544, 6.836], [5.061, 8.586, 12.956], [5.257, 3.793, 6.848], [1.049, 0.831, 7.986], [4.752, 8.283, 14.532], [5.643, 7.14, 6.194], [7.098, 10.354, 5.919], [4.787, 2.142, 10.487], [3.27, 7.158, 10.729], [0.276, 7.023, 7.522], [8.456, 10.217, 10.467], [4.784, 5.826, 12.828], [0.279, 2.937, 9.417], [8.124, 0.929, 5.257], [9.599, 7.325, 10.849], [2.005, 10.405, 19.103], [0.32, 2.158, 22.312], [0.321, 7.413, 22.311], [5.573, 3.311, 22.734], [9.113, 2.272, 18.822], [5.69, 3.932, 17.048], [9.074, 8.562, 22.735], [9.071, 9.998, 21.207], [8.46, 0.86, 15.68], [9.099, 10.189, 19.12], [2.065, 8.56, 22.737], [7.32, 7.414, 22.316], [7.32, 0.909, 20.726], [3.82, 0.908, 20.724], [2.07, 4.747, 21.214], [5.571, 8.562, 22.743], [9.071, 6.12, 22.684], [5.703, 4.962, 18.994], [9.104, 6.145, 14.864], [8.979, 5.218, 19.091], [5.96, 9.146, 17.419], [0.077, 0.879, 18.668], [7.324, 1.424, 18.714], [0.144, 6.884, 17.149], [7.324, 3.635, 20.919], [3.82, 6.16, 20.729], [0.324, 6.151, 20.731], [7.512, 2.692, 16.536], [0.322, 3.626, 20.922], [3.82, 7.411, 22.315], [5.568, 0.871, 22.681], [2.069, 9.996, 21.206], [5.479, 4.312, 15.048], [0.32, 8.875, 20.912], [2.073, 6.118, 22.685], [5.572, 4.751, 21.21], [2.846, 7.386, 17.449], [3.644, 0.98, 18.531], [7.867, 7.916, 17.42], [5.57, 9.999, 21.211], [9.074, 4.749, 21.213], [7.282, 6.342, 18.586], [1.974, 0.51, 15.329], [3.908, 4.797, 17.087], [3.83, 6.093, 18.552], [10.281, 0.856, 16.672], [2.068, 3.308, 22.742], [5.589, 10.305, 19.111], [3.821, 3.634, 20.925], [0.048, 4.078, 16.725], [2.091, 5.037, 19.103], [1.142, 2.278, 15.838], [5.494, 7.451, 18.434], [9.069, 0.868, 22.679], [3.821, 8.882, 20.926], [0.32, 0.902, 20.727], [7.533, 1.24, 13.954], [7.292, 0.171, 17.178], [7.319, 6.161, 20.731], [5.424, 2.285, 18.252], [9.309, 7.881, 15.873], [9.071, 3.31, 22.739], [5.569, 6.12, 22.683], [7.765, 3.901, 13.857], [7.321, 2.165, 22.308], [0.284, 5.332, 18.306], [7.32, 8.882, 20.924], [2.069, 0.866, 22.678], [3.819, 2.161, 22.31], [8.682, 4.176, 15.65], [3.298, 8.943, 14.861], [9.696, 2.435, 14.86], [4.123, 10.301, 16.981], [3.163, 10.178, 15.773], [8.647, 9.515, 15.055], [2.152, 2.086, 17.632], [2.11, 6.991, 15.555], [9.419, 5.892, 13.316], [6.223, 3.595, 13.915], [9.018, 2.421, 12.662], [6.942, 0.017, 9.924], [3.398, 0.124, 12.467], [4.432, 6.776, 15.046], [4.841, 5.503, 14.286], [1.713, 3.244, 14.155], [0.621, 8.605, 15.071], [7.261, 0.175, 12.924], [5.859, 0.398, 12.178], [1.062, 10.029, 14.443], [1.842, 5.818, 13.721]]}, "structure_after_r2SCAN": {"cell_angstrom": [10.5, 10.5, 28.0], "elements": "O O O O O O Si O O O O Si O Si O O O O O O Si Si O O O Si O O Si Si O O Si O O O Si Si O O O Si O Si O Si O O O O O Si Si Si O O Si Si O Si O Si O Si O O O Si O O O Si O Hf Hf O O Hf O Hf Hf O O Hf O O Hf O O O O O Hf Hf Hf O O O O O O Hf O Hf O O O Hf O Hf O Hf Hf Hf O O Hf O O O O O O Hf O O O O O O O O Hf O O O Hf Hf O O Hf Hf O O O Be O O Ce Be Be Ce O O O Be O O Be O Be O", "tags": "011100101001001010101011100101000010110010110100011001110010010011011101122211221122222221111111222122221222111221111121211112221121122121222111111111111111111111", "positions_angstrom": [[5.513, 0.102, 5.57], [9.546, 0.812, 9.883], [9.014, 7.196, 12.288], [5.717, 7.011, 10.607], [1.048, 9.253, 6.334], [4.401, 6.578, 8.458], [4.332, 3.519, 9.646], [0.268, 1.223, 5.529], [7.087, 5.624, 16.909], [9.171, 1.807, 7.515], [7.974, 6.078, 5.401], [5.677, 2.171, 11.798], [6.774, 4.021, 6.379], [9.333, 6.546, 8.143], [7.183, 2.676, 11.385], [2.059, 8.61, 8.647], [8.948, 8.833, 10.207], [5.366, 3.629, 8.461], [9.156, 6.341, 9.72], [2.837, 3.448, 9.021], [4.966, 7.854, 9.438], [8.251, 4.642, 6.179], [4.361, 4.755, 10.635], [5.673, 9.28, 15.443], [5.159, 2.949, 13.056], [6.03, 10.327, 8.584], [4.247, 4.987, 6.416], [4.561, 9.319, 10.371], [10.263, 1.562, 8.668], [1.952, 8.176, 10.241], [8.074, 7.434, 7.588], [4.642, 2.486, 6.162], [9.298, 1.867, 5.895], [9.106, 3.44, 5.458], [8.427, 0.164, 12.056], [2.879, 0.58, 6.069], [4.617, 9.904, 11.88], [1.185, 4.667, 12.993], [4.71, 0.629, 8.043], [7.489, 8.835, 5.474], [1.769, 9.595, 10.933], [4.408, 0.924, 6.454], [0.665, 7.356, 10.706], [1.849, 0.407, 11.852], [7.22, 0.104, 7.531], [4.48, 6.192, 11.308], [5.75, 8.758, 8.347], [9.016, 5.047, 7.569], [2.831, 7.26, 6.513], [1.77, 1.736, 10.944], [0.762, 0.348, 13.02], [1.318, 0.357, 6.449], [1.547, 7.996, 7.24], [1.64, 3.159, 10.177], [10.022, 4.804, 12.951], [1.558, 4.249, 11.422], [7.268, 7.373, 6.154], [4.265, 6.544, 6.836], [4.931, 8.737, 12.955], [5.257, 3.793, 6.848], [1.049, 0.831, 7.986], [4.56, 8.608, 14.527], [5.643, 7.14, 6.194], [7.098, 10.354, 5.919], [4.701, 2.196, 10.519], [3.229, 7.211, 10.717], [0.276, 7.023, 7.522], [8.423, 10.32, 10.484], [4.692, 5.915, 12.826], [0.263, 2.99, 9.332], [8.124, 0.929, 5.257], [9.544, 7.455, 10.825], [1.736, 11.038, 19.103], [0.034, 2.83, 22.314], [0.034, 8.085, 22.313], [5.287, 3.983, 22.736], [8.908, 2.884, 18.797], [5.395, 4.435, 17.063], [8.788, 9.234, 22.737], [8.785, 10.67, 21.209], [8.266, 1.219, 15.678], [8.774, 10.846, 19.114], [1.779, 9.232, 22.739], [7.034, 8.086, 22.318], [7.034, 1.58, 20.728], [3.533, 1.58, 20.726], [1.784, 5.419, 21.216], [5.285, 9.234, 22.745], [8.785, 6.792, 22.686], [5.404, 5.521, 18.99], [8.908, 6.454, 14.838], [8.712, 5.784, 19.1], [5.686, 9.661, 17.409], [-0.174, 1.448, 18.679], [7.144, 1.956, 18.664], [-0.063, 7.191, 17.123], [7.038, 4.307, 20.921], [3.534, 6.832, 20.731], [0.037, 6.823, 20.733], [7.304, 3.077, 16.565], [0.036, 4.297, 20.924], [3.534, 8.083, 22.317], [5.281, 1.542, 22.683], [1.783, 10.668, 21.208], [5.238, 4.583, 15.051], [0.034, 9.547, 20.914], [1.787, 6.79, 22.687], [5.286, 5.423, 21.212], [2.626, 7.938, 17.37], [3.444, 1.491, 18.501], [7.668, 8.341, 17.384], [5.284, 10.671, 21.214], [8.788, 5.421, 21.215], [7.025, 6.835, 18.559], [1.707, 0.78, 15.355], [3.653, 5.403, 17.048], [3.564, 6.676, 18.547], [10.046, 1.294, 16.705], [1.782, 3.979, 22.744], [5.309, 10.862, 19.097], [3.535, 4.306, 20.927], [-0.193, 4.44, 16.67], [1.819, 5.631, 19.086], [0.955, 2.596, 15.766], [5.254, 7.989, 18.43], [8.783, 1.54, 22.681], [3.535, 9.554, 20.928], [0.034, 1.573, 20.73], [7.424, 1.513, 13.894], [7.054, 0.618, 17.168], [7.033, 6.833, 20.733], [5.173, 2.803, 18.24], [9.107, 8.187, 15.858], [8.785, 3.982, 22.741], [5.282, 6.792, 22.686], [7.532, 4.214, 13.826], [7.035, 2.836, 22.31], [-0.002, 5.648, 18.28], [7.033, 9.554, 20.927], [1.783, 1.538, 22.68], [3.533, 2.832, 22.312], [8.435, 4.522, 15.646], [3.096, 9.268, 14.831], [9.48, 2.79, 14.823], [3.892, 10.748, 16.961], [2.938, 10.496, 15.774], [8.513, 9.872, 15.078], [2.045, 2.613, 17.482], [1.936, 7.26, 15.53], [9.258, 6.16, 13.311], [5.978, 3.881, 13.89], [8.828, 2.76, 12.639], [6.911, 0.093, 9.929], [3.384, 0.3, 12.388], [4.258, 7.093, 15.002], [4.642, 5.796, 14.294], [1.53, 3.486, 14.061], [0.451, 8.828, 15.047], [7.24, 0.348, 12.936], [5.828, 0.512, 12.189], [0.944, 10.227, 14.414], [1.733, 6.05, 13.65]]}, "run_times": ["melt and quench of 2 cells with the learned potential PET-MAD, 64 runs (162 atoms): 1,854 to 4,591 s each on 4 vCPUs (AMD EPYC, Intel Xeon).", "r²SCAN relaxation, 128 runs (162 atoms): 320 to 6,192 s each on 16 vCPUs (AMD EPYC, Intel Xeon).", "HSE06 single point, 4 runs (162 atoms): 455 to 1,738 s each on 16 vCPUs (AMD EPYC, Intel Xeon)."]}